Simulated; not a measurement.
{"formula": "Ba4MnSb3O12", "space_group": "Im-3m", "property": "magnetic ground state among collinear orders", "method": {"name": "r²SCAN+U (U = 1.7 eV on Mn)", "program": "dft", "known_error": "On oxides and halides with a U in our tests, it told rightly whether a magnet has a net moment or is an antiferromagnet in 158 of 184, missed measured ordered moments by 0.3 μB on average, and gave an order to 10 of 11 that really have none. Its competing phases and elements may have used one too. Put on one zero, their energies agreed within 0.13 meV per atom in nine of ten, but about one magnetic run in fifty ended in another state."}, "notes": ["The moments are spins alone, and a site's is that within a sphere whose radius is about 0.4 of its atom's shortest bond.", "The values with spin–orbit coupling rest on a further run, with no atom moved and the spins started along c. All the others leave it out."], "caution": "Some of these results are doubtful; see the notes after them.", "values": {"magnetic_order": "antiferromagnetic", "kind_of_order_is_decided_in_this_method": true, "net_moment_μB_per_formula_unit": 0.0, "site_moments_μB": {"Mn": [4.2, -4.2]}, "with_spin_orbit": {"sizes_of_spin_moments_μB": {"Mn": 4.19}}, "without_it_on_the_same_k_points": {"sizes_of_spin_moments_μB": {"Mn": 4.2}}, "list_of_orders": [{"order": "the ground state's order (spins opposed in half of the Mn–Mn pairs at 7.19 Å)", "energy_meV_per_magnetic_atom": -14.6}, {"order": "spins opposed in all of the Mn–Mn pairs at 7.19 Å", "energy_meV_per_magnetic_atom": -13.7}, {"order": "parallel spins", "energy_meV_per_magnetic_atom": 0}]}, "structure": {"cell": {"a": 8.305}, "sites": [["Ba", "8c", 0.25, 0.25, 0.25], ["Mn", "2a", 0, 0, 0], ["Sb", "6b", 0, 0.5, 0.5], ["O", "12d", 0.25, 0, 0.5], ["O", "12e", 0.2617, 0, 0]], "relaxed_in": "r²SCAN+U (U = 1.7 eV on Mn)", "starting_structure": "a calculated one from the Alexandria database"}, "ground_state": {"method": "r²SCAN+U", "program": "dft", "energy_above_hull_meV_per_atom": 25}, "notes_on_the_results": {"notes": ["By their coarse meshes of k-points, the list's energies can be several meV off.", "Spins are opposed in half of the Mn–Mn pairs at 7.19 Å and in 2/3 at 8.30 Å. The spins form alternating (110) layers, 5.9 Å apart. With its spins parallel, the net moment is 4.86 μB per formula unit, which counts the spin outside the spheres too.", "This is the lowest state found from seven collinear starts. The list's distances and energies, per Mn, are from rougher runs with fewer k-points, on the structure relaxed from parallel spins. With the full k-points, and relaxed only where that promised a gain, this state lies 7.1 meV per Mn below parallel spins. Relaxing this order promised next to no gain, so its structure is the one to which the parallel start relaxed.", "By our own fit to the orders' energies, the Mn–Mn pairs at 7.19 Å favour opposed spins, yet this order has half of them parallel. So a non-collinear order, which this search leaves out, may be lower.", "The electrons with a U may settle in several states, and this is the lowest that a search found in this cell.", "The crystal comes out as a metal with its U, which suits insulators: a U favours moments, and an order of charges or orbitals that would open a gap can be missed."]}}